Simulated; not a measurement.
{"formula": "GaAl3P4", "space_group": "P-43m", "property": "a dopant's or impurity's charge states, levels and formation energy", "of": {"defect": "C on Ga's site"}, "series": ["Guests on Ga's site in GaAl3P4 (P-43m)", "C on Ga's site in different crystals"], "results": {"r²SCAN": {"method": {"name": "r²SCAN supercell at one k-point, searched from several starting structures in PBEsol, corrected for its size, and set against HSE06's band edges, with the energies of the states that are stable or nearly so from a larger supercell of 96 atoms", "program": "VASP 6.6.1 for the supercells and the alignment of the band edges, and our DFT code for the host's permittivities, gap in HSE06 and competing phases, with our own scripts for the search, the relaxations and the size correction", "known_error": "As it's run here, 16 levels of single donors were 0.12 eV from measured ones on average, or 39% of their mean depth. It gave no value for 4 more, which may be the harder ones. The tests of the method as it's run here weren't blind: the calculation, and our rules for which values count, were refined after results on those cases had been seen, though nothing was fitted to them. With earlier builds and no larger supercell, a blind test missed our pass mark on 20 donors, whose depths were 0.15 eV from measured ones on average (75% of the mean depth). Formation energies were checked only for 8 interstitial 3d metals in Si, and were 0.43 eV (16%) from measured ones on average, and mostly too low.", "formation_energies": "They are VASP's, all raised by 0.01 eV, which is our DFT code's difference from it on single points at a charge of +1, each with its own elements. That is because VASP's PAW files here are lighter."}, "values": {"host_band_gap_in_HSE06_eV": 2.31, "stable_charges": [1, 0, -1], "transition_levels": [{"charges": "+1/0", "above_valence_band_eV": 1.62, "below_conduction_band_eV": 0.68}, {"charges": "0/-1", "above_valence_band_eV": 1.78, "below_conduction_band_eV": 0.52}], "formation_energy_with_fermi_level_at_valence_band_top_eV": {"+1": 2.43, "0": 4.05, "-1": 5.83}, "formation_energy_with_fermi_level_in_mid_gap_eV": 3.58, "growth_for_these_energies": {"favours_the_defect": "most", "chemical_potentials_from_elements_at_0_K_eV": {"C": 0.0, "Ga": -1.05}, "in_equilibrium_with": ["elemental C", "elemental P", "solid GaP from the Materials Project"]}, "unpaired_electrons": {"+1": 0, "0": 1, "-1": 0}}, "bader_charges": {"method": "Bader's partition of r²SCAN's density in our DFT code, on VASP's structures and spins, in units of e. They are usually much smaller than formal charges.", "by_the_cell's_charge": {"+1": {"guest": -1.09, "atom_that_it_replaces": 0.93, "nearest_neighbours": [{"element": "P", "count": 4, "mean_charge": -1.18, "in_the_perfect_crystal": -1.89}]}, "0": {"guest": -0.84, "atom_that_it_replaces": 0.93, "nearest_neighbours": [{"element": "P", "count": 4, "mean_charge": -1.39, "in_the_perfect_crystal": -1.89}]}, "−1": {"guest": -1.72, "atom_that_it_replaces": 0.93, "nearest_neighbours": [{"element": "P", "count": 3, "mean_charge": -1.05, "in_the_perfect_crystal": -1.89}]}}}, "second_code": {"method": "Our DFT code repeated the stable states in r²SCAN as single points on VASP's structures and spins, with its own PAW files and its own energies of the elements. It then searched each for a lower electronic state, with the spin free and the atoms held. The structures, the band edges, any change in a larger supercell and any hydrogen-like estimate are taken from the first calculation, so those aren't checked.", "levels_above_valence_band": {"(+1/0)": {"VASP_eV": 1.62, "dft_eV": 1.63, "difference_as_percent_of_the_gap": 0.2}, "(0/−1)": {"VASP_eV": 1.78, "dft_eV": 1.8, "difference_as_percent_of_the_gap": 0.7}}, "formation_energy_from_the_elements_in_mid_gap": {"VASP_eV": 4.63, "dft_eV": 4.63, "difference_as_percent": 0.1}, "search_by_charge": {"+1": "It found no state more than 0.05 eV lower.", "0": "It found no state more than 0.05 eV lower.", "−1": "It found no state more than 0.05 eV lower."}}, "g0w0": {"method": "Our DFT code ran G₀W₀ from r²SCAN, without spin–orbit coupling, on the host's own cell, with a k-mesh of 3×3×3, and on the defect's closed shells, with the supercell's 48 sites and one k-point. A closed shell's quasiparticle gives the level with the atoms held, and our own code corrects that for the cell's size, taking its charge as a point. VASP's energy of the relaxation that follows is added where an electron leaves, and subtracted where one arrives. A level that takes several electrons at once is the mean of its steps. These levels weren't converged in the cell's size or checked against measurements, and a d or f level can depend strongly on the functional from which G₀W₀ starts.", "host's_gap_eV": 2.62, "levels": {"(+1/0)": {"r²SCAN's_level_as_percent_of_HSE06's_gap": 70, "G₀W₀'s_level_above_its_valence_band_eV": 1.87, "as_percent_of_its_gap": 71, "steps": [{"from_charge": 1, "to_charge": 0, "G₀W₀'s_level_with_the_atoms_held_eV": 2.11, "r²SCAN's_relaxation_energy_eV": 0.18, "change_in_a_larger_supercell_eV": -0.06}]}, "(0/−1)": {"r²SCAN's_level_as_percent_of_HSE06's_gap": 77, "G₀W₀'s_level_above_its_valence_band_eV": 1.9, "as_percent_of_its_gap": 73, "steps": [{"from_charge": -1, "to_charge": 0, "G₀W₀'s_level_with_the_atoms_held_eV": 1.66, "r²SCAN's_relaxation_energy_eV": 0.26, "change_in_a_larger_supercell_eV": -0.02}]}}}}, "HSE06": {"method": {"name": "HSE06 supercell at one k-point, with the atoms relaxed from where r²SCAN left them after a search in PBEsol, and corrected for its size, with r²SCAN's changes of energy in a larger supercell of 96 atoms", "program": "Our DFT code, after the semilocal runs in VASP 6.6.1, with our own scripts for the search, the relaxations and the size correction", "known_error": "As it's run here, 19 levels of single donors were 0.10 eV from measured ones on average, or 32% of their mean depth. It gave no value for 1 more, which may be the harder ones. The tests of the method as it's run here weren't blind: the calculation, and our rules for which values count, were refined after results on those cases had been seen, though nothing was fitted to them. With an earlier build of VASP, no larger supercell and the atoms held, a blind test missed our pass mark on 20 donors, whose depths were 0.13 eV from measured ones on average (59% of the mean depth)."}, "values": {"host_band_gap_eV": 2.31, "stable_charges": [1, -1], "further_charges_may_be_stable": true, "transition_levels": [{"charges": "+1/-1", "above_valence_band_eV": 1.74, "below_conduction_band_eV": 0.56}]}}, "DD-RSH-CAM": {"method": {"name": "DD-RSH-CAM supercell at one k-point, with the atoms relaxed from where r²SCAN left them after a search in PBEsol, and corrected for its size, with r²SCAN's changes of energy in a larger supercell of 96 atoms", "program": "Our DFT code, after the semilocal runs in VASP 6.6.1, with our own scripts for the search, the relaxations and the size correction", "known_error": "As it's run here, 20 levels of single donors were 0.15 eV from measured ones on average, or 50% of their mean depth, and mostly too deep. The tests of the method as it's run here weren't blind: the calculation, and our rules for which values count, were refined after results on those cases had been seen, though nothing was fitted to them. With an earlier build of VASP, no larger supercell and the atoms held, a blind test missed our pass mark on 17 donors, whose depths were 0.19 eV from measured ones on average (79% of the mean depth)."}, "values": {"host_band_gap_eV": 2.46, "stable_charges": [1, 0, -1], "transition_levels": [{"charges": "+1/0", "above_valence_band_eV": 1.79, "below_conduction_band_eV": 0.67}, {"charges": "0/-1", "above_valence_band_eV": 1.93, "below_conduction_band_eV": 0.53}]}}}, "formation_energy_from_the_elements_in_mid_gap": {"about": "The guest comes from its element at 0 K, and any atom that it replaces returns to its own, so no compound limits their chemical potentials. The Fermi level is in the middle of HSE06's gap, and each method has its own lowest charge there. The elements have r²SCAN's structures and magnetic orders in each method, but for weak moments and moves worth under 0.05 eV, and any change that r²SCAN found in a larger supercell is added in each. Unless it's noted otherwise, the r²SCAN and rev-vdW-DF2 values are VASP's, shifted by our DFT code's difference from it on single points in r²SCAN. The HSE06 value comes from the same code and supercells as its levels, with no dispersion forces. The rev-vdW-DF2 value comes from single points in VASP on r²SCAN's structures and spins, at each charge within 0.5 eV of the lowest in r²SCAN. HSE06's and rev-vdW-DF2's formation energies haven't been checked against measurements.", "r²SCAN": {"program": "VASP, shifted towards our DFT code", "charge": 1, "energy_eV": 4.63}, "HSE06": {"program": "our DFT code", "charge": 1, "energy_eV": 4.62, "by_charge_with_fermi_level_at_valence_band_top_eV": {"+1": 3.47, "−1": 6.95}}, "rev-vdW-DF2": {"program": "VASP, shifted towards our DFT code", "charge": 1, "energy_eV": 4.04}, "agreement": {"on_the_sign": "they agree", "spread_eV": 0.59, "spread_as_percent_of_the_mean_size": 13}}, "explaining_quantities": {"about": "These are for the first supercell, and the charges that came out stable, except those whose energy is only an estimate. Each functional relaxes from the last one's structure, and stops once it's predicted to gain under 8 meV more (16 in r²SCAN, after its first step), so distances may be a few hundredths of an Å off its own minimum, or still the last one's. One k-point can split bonds that should be equal, by as much as 6% for a soft centre in a narrow gap, and so a splitting of that size doesn't show a real distortion. A guest's move off its site may be false too. Orbitals are Kohn–Sham ones at the supercell's one k-point, which misses the band edges, and count from that functional's own valence-band top with no correction for the cell's charge, so they aren't transition levels. The nearest atoms needn't all be bonded.", "host_band_edges_on_r²SCAN's_structure_with_the_mean_potentials_aligned": {"r²SCAN": {"valence_band_top_eV": 0.0, "conduction_band_bottom_eV": 1.94}, "HSE06": {"valence_band_top_eV": -0.29, "conduction_band_bottom_eV": 2.02}}, "host_static_permittivity_in_r²SCAN_principal_values": [10.0, 10.0, 10.0], "r²SCAN": {"moments_and_shares": "within VASP's atomic spheres", "nearest_atoms_of_the_replaced_atom_Å": {"P": [2.37, 2.37, 2.37, 2.37]}, "by_charge": {"+1": {"nearest_atoms_Å": {"P": [1.97, 1.98, 1.98, 1.98]}, "guest_off_its_site_Å": 0.02, "largest_move_of_a_host_atom_Å": 0.41, "the_cell's_moment_μB": 0, "highest_filled_orbital": {"eV": -0.48, "percent_on_the_guest": 0}, "lowest_empty_orbital": {"eV": 1.65, "percent_on_the_guest": 26}}, "0": {"nearest_atoms_Å": {"P": [2.03, 2.03, 2.03, 2.04]}, "guest_off_its_site_Å": 0.01, "largest_move_of_a_host_atom_Å": 0.35, "the_cell's_moment_μB": 1, "moment_on_the_guest_μB": 0.12, "highest_filled_orbital": {"eV": 1.48, "percent_on_the_guest": 27}, "lowest_empty_orbital": {"eV": 1.79, "percent_on_the_guest": 25}}, "-1": {"nearest_atoms_Å": {"P": [1.84, 1.84, 1.84], "Al": [3.18]}, "guest_off_its_site_Å": 0.86, "largest_move_of_a_host_atom_Å": 0.4, "the_cell's_moment_μB": 0, "highest_filled_orbital": {"eV": 1.13, "percent_on_the_guest": 51}, "lowest_empty_orbital": {"eV": 2.21, "percent_on_the_guest": 13}}}}, "HSE06": {"moments_and_shares": "Hirshfeld's and Voronoi's, in our DFT code", "nearest_atoms_of_the_replaced_atom_Å": {"P": [2.37, 2.37, 2.37, 2.37]}, "by_charge": {"+1": {"nearest_atoms_Å": {"P": [1.97, 1.98, 1.98, 1.98]}, "guest_off_its_site_Å": 0.03, "largest_move_of_a_host_atom_Å": 0.41, "the_cell's_moment_μB": 0, "highest_filled_orbital": {"eV": -0.5, "percent_on_the_guest": 0}, "lowest_empty_orbital": {"eV": 2.16, "percent_on_the_guest": 10}}, "-1": {"nearest_atoms_Å": {"P": [1.84, 1.84, 1.84, 3.18]}, "guest_off_its_site_Å": 0.86, "largest_move_of_a_host_atom_Å": 0.4, "the_cell's_moment_μB": 0, "highest_filled_orbital": {"eV": 1.1, "percent_on_the_guest": 36}, "lowest_empty_orbital": {"eV": 2.65, "percent_on_the_guest": 4}}}}, "DD-RSH-CAM": {"moments_and_shares": "Hirshfeld's and Voronoi's, in our DFT code", "nearest_atoms_of_the_replaced_atom_Å": {"P": [2.38, 2.38, 2.38, 2.38]}, "by_charge": {"+1": {"nearest_atoms_Å": {"P": [1.98, 1.98, 1.98, 1.99]}, "guest_off_its_site_Å": 0.03, "largest_move_of_a_host_atom_Å": 0.41, "the_cell's_moment_μB": 0, "highest_filled_orbital": {"eV": -0.49, "percent_on_the_guest": 0}, "lowest_empty_orbital": {"eV": 2.3, "percent_on_the_guest": 10}}, "0": {"nearest_atoms_Å": {"P": [2.01, 2.01, 2.01, 2.02]}, "guest_off_its_site_Å": 0.02, "largest_move_of_a_host_atom_Å": 0.38, "the_cell's_moment_μB": 1, "moment_on_the_guest_μB": 0.12, "highest_filled_orbital": {"eV": 1.64, "percent_on_the_guest": 11}, "lowest_empty_orbital": {"eV": 2.42, "percent_on_the_guest": 10}}, "-1": {"nearest_atoms_Å": {"P": [1.85, 1.85, 1.85, 3.16]}, "guest_off_its_site_Å": 0.87, "largest_move_of_a_host_atom_Å": 0.4, "the_cell's_moment_μB": 0, "highest_filled_orbital": {"eV": 1.11, "percent_on_the_guest": 36}, "lowest_empty_orbital": {"eV": 2.82, "percent_on_the_guest": 4}}}}}, "structure": {"host": {"relaxed_in": "r²SCAN", "relaxed_by": "our DFT code", "cell": {"a": 5.473}, "sites": [["Ga", "1a", 0, 0, 0], ["Al", "3c", 0, 0.5, 0.5], ["P", "4e", 0.2502, 0.2502, 0.2502]], "starting_structure": "an ordered model of a disordered alloy, made by putting other elements into a structure from the Materials Project or the Crystallography Open Database and relaxing it with the learned potential PET-OMat"}, "defect_in_r²SCAN": {"supercell_vectors_Å": [[-5.473, -5.473, 5.473], [-5.473, 5.473, 5.473], [-5.473, 0.0, -10.945]], "the_16_nearest_atoms_from_the_guest_by_charge_Å": {"+1": [["P", -1.14, -1.14, 1.14], ["P", 1.15, 1.14, 1.14], ["P", -1.14, 1.14, -1.14], ["P", 1.15, -1.14, -1.15], ["Al", 0.04, -2.67, 2.66], ["Al", -0.04, -2.67, -2.66], ["Al", -0.05, 2.66, 2.68], ["Al", 0.05, 2.66, -2.68], ["Al", -2.67, -2.67, -0.05], ["Al", 2.68, 2.66, -0.06], ["Al", -2.68, 2.66, 0.05], ["Al", 2.67, -2.68, 0.05], ["Al", -2.68, -0.05, -2.67], ["Al", 2.68, -0.05, 2.67], ["Al", -2.67, 0.05, 2.69], ["Al", 2.68, 0.05, -2.7]], "0": [["P", -1.17, -1.17, 1.17], ["P", -1.17, 1.18, -1.17], ["P", 1.17, 1.18, 1.17], ["P", 1.18, -1.17, -1.18], ["Al", -0.03, 2.66, 2.67], ["Al", 0.03, -2.67, 2.66], ["Al", -2.66, -0.02, -2.67], ["Al", 0.04, 2.66, -2.67], ["Al", -2.67, 2.66, 0.04], ["Al", -2.66, -2.67, -0.02], ["Al", 2.67, -0.02, 2.66], ["Al", -0.02, -2.67, -2.67], ["Al", 2.67, 2.66, -0.04], ["Al", 2.67, -2.67, 0.02], ["Al", -2.67, 0.03, 2.68], ["Al", 2.67, 0.03, -2.68]], "-1": [["P", -0.73, 1.53, -0.73], ["P", -0.74, -0.72, 1.53], ["P", 1.52, -0.73, -0.74], ["Al", -2.22, -2.23, 0.47], ["Al", -2.22, 0.47, -2.23], ["Al", 0.46, -2.23, -2.23], ["P", 1.83, 1.87, 1.82], ["Al", 0.5, -2.12, 3.11], ["Al", 0.55, 3.11, -2.13], ["Al", -2.13, 3.11, 0.53], ["Al", 3.12, -2.12, 0.5], ["P", -3.62, -0.88, -0.88], ["Al", -2.14, 0.52, 3.14], ["Al", 3.14, 0.52, -2.15], ["P", -0.89, -0.89, -3.64], ["P", -0.89, -3.64, -0.89]]}}}, "notes": {"on all the methods": ["Charges from +1 to −1 were calculated, in a supercell of 48 atoms whose images lie 9.5 Å apart. There, at one mean-value k-point, away from Γ, VASP relaxed 33 defect structures with PBEsol, and then, with r²SCAN, the best at each charge that the defect held. A relaxation stops, often at its first step in the second functional, once it is predicted to gain under 4 meV more in the first or 8 meV in the second (16 after its first step), and that gain is counted. One that runs out of steps may have up to 50 meV left. The size correction (after Kumagai and Oba) uses a static permittivity of 10.0. Of the structures in PBEsol, 20 began from random distortions, at charges of +1, 0 and −1. Where PBEsol left other forms near the best there, the lowest few were relaxed in r²SCAN too. Last, three in PBEsol began from the best structure of a nearby charge. That stage found no clearly lower state that is counted.", "Only the nearest neighbours are listed, so longer bonds may be left out.", "Every value leaves out spin–orbit coupling, which in r²SCAN narrows the host's gap by 0.02 eV (1%).", "The host was relaxed with its symmetry kept. On a coarser k-mesh that both codes took, VASP's gap with the supercell's PAW files differs from our DFT code's in HSE06 by +0.003 eV (+0.1%), and in DD-RSH-CAM by +0.009 eV (+0.4%).", "DD-RSH-CAM's share of exact exchange comes from the electronic permittivity in r²SCAN, and wasn't made self-consistent. Fitted to the screening in the random-phase approximation on r²SCAN's bands, its inverse range is 1.24 Å⁻¹.", "The search can still miss a lower structure. In 91 settled defects of a random sample, twelve further random starting structures at each charge that they held lowered the least energy at some Fermi level by over 0.1 eV in 11, in r²SCAN's first supercell. The median of those falls was 0.4 eV (17% of the gap), and the largest 1.9 eV. Counting unstable charges too, 27 of 424 states fell by over 0.1 eV. This record's values include no such further random structures.", "To scale any error here, 0.1 eV is 4.3% of this crystal's gap in HSE06. The tests and other runs of ours that the methods' notes cite mostly used earlier builds of the programs."], "on r²SCAN": ["Aligned by the mean electrostatic potential, HSE06's valence-band top lies 0.29 eV below r²SCAN's, and its conduction-band bottom 0.08 eV above r²SCAN's, whose gap is 1.94 eV with the supercell's settings. Unless it is said below, a deep level stays put while those edges move, so its depth changes by that edge's shift.", "With r²SCAN, VASP also relaxed the states that are stable or nearly so in a larger supercell, of 96 atoms whose images lie 13.4 Å apart, and corrected them likewise. That changed their energies by +0.08 eV at +1, +0.02 eV at 0 and 0.00 eV at −1. The results include those changes, while the structures and the relaxation that follows a capture are the first cell's. Any other charge takes the change of the nearest one that was repeated. Counting from the valence-band top, the first cell alone gave (+1/0) at 1.68 eV; (0/−1) at 1.80 eV.", "At a charge of +1, it has 4 P at 1.98 Å, where Ga had 4 P at 2.37 Å. At a charge of 0, with one unpaired electron and 32% of the atoms' spin on one C, it has 4 P at 2.03 Å, where Ga had 4 P at 2.37 Å. At a charge of −1, it has 3 P at 1.84 Å, where Ga had 4 P at 2.37 Å (of which 1 P is now 3.19 Å away), and lies 0.9 Å off the site.", "These energies put the crystal 3 meV per atom above its competing phases of other formulas, which is within the functional's error, so it is taken as level with them, which narrows the chemical potentials' range or fixes them.", "Of that relaxation, 0.05 eV is the correction for the cell's size, mostly for the ions' polarisation beyond it. The motion and its forces are only those within the cell. By the forces that set off that motion, the phonons' mean energy is 46 meV, and so the Huang–Rhys factor is 3.1. That makes the band 0.19 eV wide at half its height in the cold, and 0.23 eV at 300 K. The two states' parabolas cross 3.9 eV up, which is the classical barrier to capture without light. Any error in HSE06's gap passes into these energies. Stiff modes rule the phonons' mean energy, so the Huang–Rhys factor is a lower bound. In our tests of an earlier version of this method in GaN, emission peaks were 0.15 to 0.9 eV too low, or 4 to 26% of its gap.", "The charge 0 is stable by only 0.08 eV, which is within this method's error, so it may not be stable at all.", "The chemical potentials rest on energies at 0 K in r²SCAN, by our DFT code, of the elements, the host and any competing phases, each relaxed within its symmetry and searched for lower magnetic states in small cells. Those phases were picked from lists of known and predicted crystals by earlier calculations and learned potentials' estimates, so one may have been missed. Unmeasured cells that seem to be only the host with a little of the guest weren't counted."], "on HSE06": ["Our DFT code then relaxed the perfect cell and three of the defect's structures in HSE06, on the same lattice. The perfect cell's atoms hardly moved. The valence-band top and the gap of 2.31 eV are HSE06's by our DFT code for the crystal's own cell, whose atoms were relaxed likewise, but on a k-mesh and with its symmetry kept. That hardly changed the gap.", "At each structure's end our DFT code searched for a lower electronic state, with the net spin free. The atoms were held in that search, so it can miss a state that is lower only once they have moved. For the states that count it found none more than 0.03 eV lower.", "With r²SCAN, VASP also relaxed the states that are stable or nearly so in a larger supercell, of 96 atoms whose images lie 13.4 Å apart, and corrected them likewise. That changed their energies by +0.08 eV at +1, +0.02 eV at 0 and 0.00 eV at −1. HSE06 wasn't run in that cell, and its energies at those charges are given the same changes. Any other charge takes the change of the nearest one that was repeated.", "As the Fermi level rises through the gap, the defect's charge goes from +1 to −1. (+1/−1) lies 1.74 eV above the valence-band top and 0.56 eV below the conduction-band bottom. It takes more than one electron at once, but there the charge 0 lies 0.00 eV higher, so near that a negative U isn't shown.", "At a charge of +1, it has 4 P at 1.98 Å, where Ga had 4 P at 2.37 Å. At a charge of −1, it has 3 P at 1.84 Å, where Ga had 4 P at 2.37 Å (of which 1 P is now 3.18 Å away), and lies 0.9 Å off the site.", "The defect's own relaxation in HSE06 gained 0.00 eV at +1, 0.01 eV at 0 and 0.00 eV at −1.", "The following capture's numbers are only for information, and aren't settled, since one of its two states isn't counted as stable. At a charge of −1 the defect can capture a hole from the valence-band top, which frees 1.74 eV. The atoms then move, by 4.4 amu^½ Å in mass-weighted distance, and give 0.31 eV to phonons, so the emission peaks at 1.43 eV. Of that relaxation, 0.05 eV is the correction for the cell's size, mostly for the ions' polarisation beyond it. The motion and its forces are only those within the cell. By the forces that set off that motion, the phonons' mean energy is 37 meV, and so the Huang–Rhys factor is 8.4. That makes the band 0.25 eV wide at half its height in the cold, and 0.32 eV at 300 K. The two states' parabolas cross 1.6 eV up, which is the classical barrier to capture without light. Any error in HSE06's gap passes into these energies. This capture is at the level (0/−1), 1.74 eV above the valence-band top and 0.56 eV below the conduction-band bottom. That isn't among the levels above, since the state at a charge of 0 misses being stable by 0.00 eV where it comes nearest. In that state, with one unpaired electron and 49% of the atoms' spin on one C and four P, it has 4 P at 2.03 Å, where Ga had 4 P at 2.37 Å."], "on DD-RSH-CAM": ["Our DFT code then relaxed the perfect cell and three of the defect's structures in DD-RSH-CAM, on the same lattice. The perfect cell's atoms moved by up to 0.01 Å, which gained 0.01 eV, and the defect's structures were given the same moves beforehand. The valence-band top and the gap of 2.46 eV are DD-RSH-CAM's by our DFT code for the crystal's own cell, whose atoms were relaxed likewise, but on a k-mesh and with its symmetry kept. That widened the gap by 0.01 eV. DD-RSH-CAM's share of exact exchange falls from 100% at short range to 13% at long range, which is the inverse of the crystal's electronic permittivity, and is half way between at 0.4 Å.", "At each structure's end our DFT code searched for a lower electronic state, with the net spin free. The atoms were held in that search, so it can miss a state that is lower only once they have moved. For the states that count it found none more than 0.03 eV lower.", "With r²SCAN, VASP also relaxed the states that are stable or nearly so in a larger supercell, of 96 atoms whose images lie 13.4 Å apart, and corrected them likewise. That changed their energies by +0.08 eV at +1, +0.02 eV at 0 and 0.00 eV at −1. DD-RSH-CAM wasn't run in that cell, and its energies at those charges are given the same changes. Any other charge takes the change of the nearest one that was repeated.", "That puts (+1/0) 0.68 eV and (0/−1) 0.52 eV below HSE06's conduction-band bottom.", "At a charge of +1, it has 4 P at 1.98 Å, where Ga had 4 P at 2.38 Å. At a charge of 0, with one unpaired electron and 48% of the atoms' spin on one C and four P, it has 4 P at 2.01 Å, where Ga had 4 P at 2.38 Å. At a charge of −1, it has 3 P at 1.85 Å, where Ga had 4 P at 2.38 Å (of which 1 P is now 3.16 Å away), and lies 0.9 Å off the site.", "The defect's own relaxation in DD-RSH-CAM gained 0.01 eV at +1, 0.03 eV at 0 and 0.01 eV at −1.", "Of that relaxation, 0.05 eV is the correction for the cell's size, mostly for the ions' polarisation beyond it. The motion and its forces are only those within the cell. By the forces that set off that motion, the phonons' mean energy is 49 meV, and so the Huang–Rhys factor is 3.5. That makes the band 0.22 eV wide at half its height in the cold, and 0.25 eV at 300 K. The two states' parabolas cross 3.8 eV up, which is the classical barrier to capture without light. Any error in DD-RSH-CAM's gap passes into these energies. Stiff modes rule the phonons' mean energy, so the Huang–Rhys factor is a lower bound. This hybrid's light, as it's calculated here, wasn't checked against measurement.", "The charge 0 is stable by only 0.07 eV, which is within this method's error, so it may not be stable at all."]}, "run_times": ["HSE06 single point, with a search for lower states, in our DFT code, 2 runs (48 atoms): 171 to 295 s each on 8 vCPUs (Intel Xeon).", "HSE06 relaxation, with a search for lower states, in our DFT code, 5 runs (48 atoms): 112 to 550 s each on 8 vCPUs (AMD EPYC, Intel Xeon).", "HSE06 band edges of the host in our DFT code, 2 runs (8 atoms): 9 to 33 s each on 16 vCPUs (AMD EPYC, Intel Xeon).", "HSE06 relaxation of the host's own cell in our DFT code (8 atoms): 13 s on 8 vCPUs (AMD EPYC).", "DD-RSH-CAM single point, with a search for lower states, in our DFT code, 2 runs (48 atoms): 70 to 145 s each on 8 vCPUs (AMD EPYC).", "DD-RSH-CAM relaxation, with a search for lower states, in our DFT code, 4 runs (48 atoms): 147 to 400 s each on 8 vCPUs (AMD EPYC, Intel Xeon).", "DD-RSH-CAM band edges of the host in our DFT code, 2 runs (8 atoms): 9 to 14 s each on 16 vCPUs (AMD EPYC).", "DD-RSH-CAM relaxation of the host's own cell in our DFT code (8 atoms): 17 s on 8 vCPUs (AMD EPYC).", "HSE06 single point of a reference in our DFT code, 2 runs (4 atoms): 16 to 28 s each on 8 vCPUs (AMD EPYC).", "r²SCAN single point, with a search for lower states, in our DFT code, 4 runs (48 atoms): 42 to 72 s each on 8 vCPUs (AMD EPYC, Intel Xeon).", "r²SCAN single point of a reference in our DFT code, 2 runs (4 atoms): 4 s each on 8 vCPUs (AMD EPYC).", "G₀W₀ of the host in our DFT code (8 atoms): 8 s on 16 vCPUs (AMD EPYC).", "G₀W₀ of a doped supercell in our DFT code, 2 runs (48 atoms): 29 to 87 s each on 16 vCPUs (AMD EPYC, Intel Xeon)."]}